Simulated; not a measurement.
{"material": "amorphous Ta₅₉Al₂₅Hf₁₆ oxide", "family": "amorphous high-κ oxides", "design": {"base": "Ta", "second": "Hf", "second_percent": 16, "third": "Al", "third_percent": 25, "fourth": null, "fourth_percent": 0, "nitrogen": 0}, "nominal_atomic_percent": {"Al": 7.89, "Hf": 5.05, "O": 68.45, "Ta": 18.61}, "method": "The learned potential PET-MAD-S 1.6 cooled 6 melts of about 98 atoms (starting temperature 4100 to 4500 K) at 91 to 99 K/ps, with its pressure corrected to DFT's, to 45% of their starting temperature, and then to 300 K in a few ps. r²SCAN+rVV10 then relaxed each glass's atoms and volume at 0 K. Springs kept the hot anions from pairing. So fast a quench leaves more disorder than a real glass has, and the composition may really crystallise or unmix. VASP then calculated the cells in r²SCAN+rVV10 at one k-point, without spin. A cell counts as relaxed if no force is over 0.15 eV/Å. A learned potential proposes how the ions follow a strain or a field, and directions in which it slides are pinned. That can leave one cell's modulus a fifth too high. The moduli are Voigt's averages, an upper bound. Neighbours are counted within 1.32 times the cation's usual distance to its three nearest anions, and their means are over the cations. The mean bond length averages each kind of bond's median. The formation energy is from the elements' crystals and molecules, whose runs had their own cutoff and k-meshes, with no correction. The electrons' responses are plain r²SCAN's. The spectrum is of independent electrons on a finer mesh, with the empty bands raised by HSE06's shift. Tauc's line is fitted where α is 30,000 to 200,000 per cm, and no gap is given where it ends well below the cells' lowest transitions. The index is at 633 nm, from ε∞ in a finite field, with that spectrum's dispersion.", "check_against_measurements": {"summary": "Against measurements on dense films and bulk glasses of oxides and oxynitrides, this method's mean error, and its root-mean-square error in a change, were: density 1% low and 5% (45 cases); Young's modulus 18% low and 21% (29 cases); index 1% high and 3% (34 cases); dielectric constant κ 3% low and 37% (76 cases); Tauc gap 13% low and 23% (31 cases, and 1 with no value). Over amorphous materials of all sorts, they were 1% high and 2% for 50 bond lengths, and 1% high and 13% for 53 coordination numbers. No formation energy or thermal conductivity was compared.", "properties": {"density": {"bar": "met", "least_change_taken_as_resolved": "12%"}, "Young's modulus": {"bar": "missed, with an error in a change of 21% (23% among films), against a bar of 11% and 64% for predicting no change", "least_change_taken_as_resolved": "26%"}, "refractive index": {"bar": "missed, with an error in a change of 4.1% among films, against a bar of 3.5% and 19% for predicting no change", "least_change_taken_as_resolved": "7%"}, "dielectric constant κ": {"bar": "missed, with an error in a change of 37% (45% among films), against a bar of 15% and 90% for predicting no change", "least_change_taken_as_resolved": "57%"}, "Tauc gap": {"bar": "missed, with an error in a change of 23%, against a bar of 9% and 39% for predicting no change", "least_change_taken_as_resolved": "26%"}, "mean bond length": {"bar": "missed, with an error in a change of 2.7% among films, against a bar of 2% and 22% for predicting no change", "least_change_taken_as_resolved": "4%"}, "mean coordination number": {"bar": "missed, with an error in a change of 13% (15% among films), against a bar of 10% and 69% for predicting no change", "least_change_taken_as_resolved": "17%"}}}, "density_g_per_cm3": {"mean": 7.023, "standard_error": 0.09, "cells": 6}, "youngs_modulus_gpa": {"mean": 111.535, "standard_error": 7.976, "cells": 6}, "refractive_index": {"mean": 1.979, "standard_error": 0.011, "cells": 4}, "static_dielectric_constant": {"mean": 13.802, "standard_error": 0.479, "cells": 4}, "tauc_gap_ev": {"mean": 4.824, "standard_error": 0.045, "cells": 4}, "mean_coordination": {"mean": 5.495, "standard_error": 0.055, "cells": 6}, "mean_bond_length_angstrom": {"mean": 1.962, "standard_error": 0.003, "cells": 6}, "formation_energy_ev_per_atom": {"mean": -3.166, "standard_error": 0.006, "cells": 6}, "reuss_lower_bound_on_youngs_modulus_gpa": 102.196, "neighbours": {"Al": {"O": {"number": 4.478, "median_distance_angstrom": 1.79}}, "Hf": {"O": {"number": 6.3, "median_distance_angstrom": 2.109}}, "O": {"Al": {"number": 0.51, "median_distance_angstrom": 1.79}, "Hf": {"number": 0.468, "median_distance_angstrom": 2.109}, "Ta": {"number": 1.552, "median_distance_angstrom": 1.974}}, "Ta": {"O": {"number": 5.7, "median_distance_angstrom": 1.974}}}, "spectrum": {"note": "Near and below the gap it includes the defect states that so fast a quench leaves.", "photon_energy_ev": [3.8, 4.3, 4.8, 5.3, 5.8, 6.3, 6.8, 7.3, 7.8], "epsilon_2": [0.0, 0.002, 0.043, 0.425, 1.626, 3.012, 3.994, 4.464, 4.404]}, "notes_on_the_results": {"remarks": ["HSE06's highest filled and lowest empty levels at Γ, which may be a defect's, lie 4.44, 4.54, 4.68, 4.73 eV apart in the cells. It puts the six levels on each side of the gap 1.09 eV further apart, on average, than r²SCAN does.", "Tauc's line is fitted to the cells' mean r²SCAN spectrum of independent electrons, raised by that much, where α is 30,000 to 200,000 cm⁻¹. α first reaches 10,000 cm⁻¹ at 5.00 eV and 100,000 cm⁻¹ at 5.60 eV.", "The cells' own indices are 1.998, 1.982, 1.989, 1.948, and those cells' mean density is 6.900 g/cm³."]}, "run_times": ["melt and quench on the learned potential PET-MAD-S 1.6 (with VASP's single points, to correct its pressure), 6 runs (98 to 99 atoms): 6,226 to 9,134 s each on 4 vCPUs (AMD EPYC).", "r²SCAN+rVV10 relaxation in VASP, 6 runs (98 to 99 atoms): 284 to 630 s each on 16 vCPUs (AMD EPYC, Intel Xeon).", "r²SCAN response to a field in VASP, 4 runs (98 to 99 atoms): 953 to 2,181 s each on 16 vCPUs (AMD EPYC, Intel Xeon).", "r²SCAN+rVV10 force constants in VASP, 4 runs (98 to 99 atoms): 556 to 843 s each on 16 vCPUs (AMD EPYC).", "r²SCAN+rVV10 elastic constants in VASP, 6 runs (98 to 99 atoms): 852 to 1,560 s each on 16 vCPUs (AMD EPYC, Intel Xeon).", "HSE06 levels in VASP, 4 runs (98 to 99 atoms): 124 to 283 s each on 16 vCPUs (AMD EPYC, Intel Xeon).", "r²SCAN optical spectrum in VASP, 4 runs (98 to 99 atoms): 366 to 959 s each on 16 vCPUs (AMD EPYC, Intel Xeon)."]}